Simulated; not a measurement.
{"material": "amorphous SiO₂/largely crystalline HfO₂ with an oxide layer of 50% Ge and 50% V, at 3.6×10¹⁴ cations/cm²", "family": "thinner and thicker dipole layers between amorphous silica and largely crystalline hafnia", "design": {"dopant": "V", "codopant": "Ge", "share": 50, "cations": 4}, "added_cations_1e14_per_cm2": {"Ge": 1.81, "V": 1.81}, "method": "Learned potentials made this structure. NEP89 quenched the two films, and PET-MAD relaxed them, and then, with every mass set to 25 u, melted the middle of the stack at 5000 K, held it at 3200 K for 4.5 ps, cooled it to 1400 K in 9 ps and then to 100 K, and relaxed it. r²SCAN at 500 eV (PAW, Γ point, dipole correction) then relaxed it for up to 12 steps, towards 0.12 eV/Å. Atoms tagged 0 stayed where the potentials put them, and those tagged 2 moved as one body. The undoped stacks' and crystalline oxides' values were calculated beforehand in the DFT code, with the same PAW files. A threshold shift is the vacuum step of a blank, which is the same stack with a layer of HfO₂, less this stack's. The blank's layer has as many cations as this one. What HSE06 adds to the blank is taken from a blank with eight. No cell was tested for whether bonds still join the silica to the hafnia.", "check_against_measurements": "At this dose the method failed its check. With La, Al and Y, mean shifts from the blank were 0.165 V off, where predicting no shift gives 0.166, though the three came out in the measured order. From the stack with no layer, which wasn't the check's zero, they were 0.05 V off. The measured values were interpolated or scaled from other doses, and the other elements and quantities are unchecked at this one. No measured shift was compared for Ge. No measured shift was compared for V.", "limits": "There is no silicon channel, gate metal or fixed charge, and the layer was put at the interface by hand. The potentials have no explicit long-range electrostatics. PET-MAD's energies favour large dipoles more than r²SCAN's do, so it probably exaggerates differences between layers. The slab's free faces can set its gap. The melt's height is fixed by an assumed volume for each oxide, which the added thickness mostly repeats.", "note": "This is one small glass. Its step scatters from glass to glass by 0.6 to 1.2 V, depending on the layer, so only the mean of many is a prediction. A state's shares are as the DFT code divides it among the atoms, and another division would give other shares.", "zero_of_the_shifts": "The blank only adds HfO₂ to HfO₂, which should shift nothing, yet its vacuum step lies 0.21 ± 0.05 V from that of the stack with no layer, for an unknown cause. So the zero of these shifts is unsure by about that much, and those from the blank were mostly more negative than the measured ones. This layer's mean shift is negative from the blank and positive from the stack with no layer, so the calculation doesn't show which way it moves a threshold.", "threshold_shift_of_all_cells_V": {"mean": -0.14, "standard_error": 0.072, "cells": 121, "mean_from_the_stack_with_no_layer": 0.063}, "r2SCAN": {"vacuum_step_hafnia_less_silica_eV": -1.063, "slab_gap_eV": 1.984, "highest_filled_state_shares": {"O": 0.94, "Si": 0.0, "Hf": 0.04, "Ge": 0.01, "V": 0.01}, "lowest_empty_state_shares": {"O": 0.27, "Si": 0.01, "Hf": 0.01, "Ge": 0.0, "V": 0.7}, "threshold_shift_V": -0.325, "largest_force_left_eV_per_angstrom": 0.076, "dopants": {"Ge": {"effective_coordination_number": 3.87, "oxygen_bond_angstrom": 1.778, "share_of_its_oxygens_on_Si": 0.33, "share_of_its_oxygens_on_Hf": 0.5}, "V": {"effective_coordination_number": 3.44, "oxygen_bond_angstrom": 1.717, "share_of_its_oxygens_on_Si": 0.38, "share_of_its_oxygens_on_Hf": 0.62}}, "Si_O_Si_bridges": 45, "oxygens_on_one_Si": 6, "O_O_bonds": 0}, "structure_from_the_learned_potentials": {"cell_angstrom": [10.5, 10.5, 28.0], "elements": "O O Si O Si O O O O O Si Si O O O O O O O Si O O Si O O O O O Si O O O O Si O Si O Si O O Si O O O Si O O O Si O Si Si Si Si Si O O O O O O O O O Si Si Si Si O Si O Si O O O Hf O O O O O O O Hf Hf O O O O O Hf Hf O O O O O O Hf Hf O O Hf O Hf O O Hf Hf O Hf Hf O O Hf O Hf O O Hf O O O O O O Hf O Hf O O Hf O O O Hf O Hf Hf O O Hf Hf O O O Ge V O O V O O O O Ge O", "tags": "1110110010000111110001001100101010111010100110110100000000110000011111112122121211122221112122111121111112211221122212222121222211221112112221121111111111111", "positions_angstrom": [[1.407, 3.475, 11.932], [10.066, 4.674, 9.337], [1.333, 0.664, 9.324], [2.556, 7.418, 8.706], [2.382, 2.212, 11.878], [0.983, 0.578, 15.361], [2.048, 0.667, 7.88], [3.734, 3.728, 5.946], [1.367, 9.613, 9.83], [0.396, 8.59, 7.662], [4.088, 7.032, 8.356], [5.14, 9.681, 6.827], [4.251, 5.845, 7.269], [2.894, 9.543, 13.794], [6.368, 8.815, 10.165], [7.808, 4.47, 12.366], [0.173, 7.293, 9.794], [2.498, 5.854, 12.54], [7.866, 5.01, 7.557], [4.957, 4.532, 6.63], [5.914, 10.472, 8.029], [8.142, 0.039, 9.422], [1.022, 4.642, 8.52], [4.654, 8.32, 7.566], [2.066, 1.336, 13.167], [5.514, 9.552, 14.168], [7.579, 8.41, 7.858], [7.849, 2.363, 8.296], [2.315, 0.45, 14.497], [9.134, 9.117, 5.785], [3.693, 0.877, 15.362], [1.551, 3.405, 7.608], [7.026, 4.184, 9.944], [1.189, 8.236, 9.01], [6.415, 2.312, 11.741], [9.892, 6.0, 10.303], [8.414, 6.439, 10.712], [7.139, 3.821, 8.376], [7.064, 4.887, 15.725], [9.204, 5.132, 5.414], [1.599, 4.996, 11.488], [6.347, 9.361, 5.752], [3.873, 10.435, 6.154], [2.003, 4.96, 9.84], [4.3, 9.54, 12.999], [7.524, 7.031, 5.671], [6.298, 6.739, 11.991], [10.357, 1.302, 9.077], [2.306, 0.413, 6.296], [2.157, 1.477, 10.449], [7.704, 5.474, 6.008], [7.001, 9.549, 8.852], [0.225, 5.644, 5.802], [2.143, 3.384, 6.066], [7.676, 8.526, 6.232], [5.615, 3.677, 7.847], [6.231, 4.824, 5.602], [2.024, 1.841, 5.562], [4.833, 6.763, 9.764], [3.883, 2.833, 12.034], [0.423, 7.21, 5.346], [0.58, 5.734, 7.395], [1.295, 9.807, 5.63], [1.266, 4.502, 5.237], [0.193, 8.676, 6.07], [5.507, 7.673, 10.934], [7.762, 6.092, 12.167], [8.782, 1.524, 9.375], [0.111, 5.605, 11.694], [7.523, 3.342, 11.234], [8.733, 2.361, 10.776], [5.121, 1.966, 12.59], [9.167, 6.745, 20.928], [0.569, 5.791, 15.062], [7.418, 9.498, 22.702], [5.67, 8.209, 22.322], [4.182, 0.073, 19.126], [2.172, 4.225, 20.739], [5.463, 10.264, 16.911], [3.921, 1.815, 22.761], [9.211, 5.243, 17.29], [8.483, 6.779, 13.446], [5.645, 7.344, 17.034], [9.174, 2.966, 22.326], [0.419, 0.381, 21.228], [5.675, 4.217, 20.742], [0.423, 1.815, 22.755], [7.405, 2.844, 18.796], [0.383, 0.03, 19.104], [9.254, 2.446, 17.057], [9.168, 8.21, 22.321], [9.151, 9.282, 18.687], [3.915, 9.499, 22.696], [7.419, 7.057, 22.749], [3.966, 2.739, 18.923], [2.246, 10.429, 17.446], [3.955, 5.341, 19.065], [0.141, 7.937, 18.648], [7.419, 5.626, 21.222], [7.618, 1.343, 17.393], [7.364, 0.096, 19.03], [2.098, 5.169, 17.156], [5.616, 9.013, 18.576], [0.454, 2.732, 18.869], [2.012, 8.966, 18.674], [3.916, 7.059, 22.748], [3.919, 4.254, 22.694], [2.189, 3.856, 18.646], [0.507, 1.195, 17.27], [0.415, 9.5, 22.693], [3.918, 5.628, 21.222], [7.493, 6.441, 17.138], [7.134, 5.411, 18.871], [7.423, 1.813, 22.763], [3.92, 0.381, 21.234], [0.421, 4.256, 22.69], [3.728, 6.538, 17.124], [5.673, 9.468, 20.744], [2.17, 6.748, 20.924], [5.674, 2.963, 22.329], [2.172, 1.495, 20.94], [9.205, 10.455, 17.123], [5.669, 6.741, 20.932], [2.0, 7.692, 17.072], [2.167, 9.471, 20.738], [9.172, 4.22, 20.739], [2.172, 2.967, 22.324], [5.672, 1.492, 20.947], [3.818, 1.249, 17.498], [5.566, 2.082, 14.182], [9.17, 1.496, 20.942], [7.421, 0.378, 21.235], [0.468, 5.289, 19.109], [3.864, 8.028, 18.717], [9.2, 7.431, 16.08], [2.168, 8.211, 22.318], [7.561, 8.068, 18.455], [5.585, 3.923, 18.63], [0.418, 5.63, 21.217], [7.424, 4.254, 22.697], [9.163, 9.471, 20.742], [9.261, 3.81, 18.654], [0.454, 6.346, 17.303], [0.42, 7.06, 22.744], [7.298, 0.676, 15.373], [0.724, 7.862, 13.731], [9.85, 7.031, 14.483], [5.675, 3.928, 15.417], [5.724, 2.318, 16.844], [2.2, 2.432, 17.13], [5.678, 0.412, 15.216], [4.946, 4.562, 14.172], [4.391, 8.38, 11.899], [4.661, 0.439, 12.268], [3.374, 6.714, 15.078], [1.987, 6.593, 14.089], [4.788, 4.664, 16.812]]}, "structure_after_r2SCAN": {"cell_angstrom": [10.5, 10.5, 28.0], "elements": "O O Si O Si O O O O O Si Si O O O O O O O Si O O Si O O O O O Si O O O O Si O Si O Si O O Si O O O Si O O O Si O Si Si Si Si Si O O O O O O O O O Si Si Si Si O Si O Si O O O Hf O O O O O O O Hf Hf O O O O O Hf Hf O O O O O O Hf Hf O O Hf O Hf O O Hf Hf O Hf Hf O O Hf O Hf O O Hf O O O O O O Hf O Hf O O Hf O O O Hf O Hf Hf O O Hf Hf O O O Ge V O O V O O O O Ge O", "tags": "1110110010000111110001001100101010111010100110110100000000110000011111112122121211122221112122111121111112211221122212222121222211221112112221121111111111111", "positions_angstrom": [[1.373, 3.407, 11.928], [10.066, 4.659, 9.328], [1.304, 0.647, 9.305], [2.556, 7.418, 8.706], [2.322, 2.126, 11.888], [0.812, -0.051, 15.073], [2.048, 0.667, 7.88], [3.734, 3.728, 5.946], [1.343, 9.607, 9.831], [0.396, 8.59, 7.662], [4.088, 7.032, 8.356], [5.14, 9.681, 6.827], [4.251, 5.845, 7.269], [2.646, 9.304, 13.251], [6.406, 8.758, 10.144], [7.744, 4.396, 12.358], [0.177, 7.275, 9.793], [2.518, 5.746, 12.458], [7.866, 5.01, 7.557], [4.957, 4.532, 6.63], [5.914, 10.472, 8.029], [8.132, 0.036, 9.432], [1.022, 4.642, 8.52], [4.654, 8.32, 7.566], [1.994, 1.254, 13.181], [5.26, 9.151, 13.781], [7.579, 8.41, 7.858], [7.849, 2.363, 8.296], [2.158, 0.04, 14.241], [9.134, 9.117, 5.785], [3.56, 0.202, 15.148], [1.551, 3.405, 7.608], [7.004, 4.149, 9.948], [1.189, 8.236, 9.01], [6.376, 2.199, 11.682], [9.892, 5.983, 10.298], [8.409, 6.387, 10.717], [7.139, 3.821, 8.376], [7.077, 3.954, 15.545], [9.204, 5.132, 5.414], [1.585, 4.912, 11.445], [6.347, 9.361, 5.752], [3.873, 10.435, 6.154], [2.009, 4.92, 9.823], [4.11, 9.332, 12.596], [7.524, 7.031, 5.671], [6.284, 6.706, 11.969], [10.337, 1.288, 9.037], [2.306, 0.413, 6.296], [2.107, 1.446, 10.439], [7.704, 5.474, 6.008], [7.001, 9.549, 8.852], [0.225, 5.644, 5.802], [2.143, 3.384, 6.066], [7.676, 8.526, 6.232], [5.615, 3.677, 7.847], [6.231, 4.824, 5.602], [2.024, 1.841, 5.562], [4.974, 6.614, 9.626], [3.849, 2.663, 12.022], [0.423, 7.21, 5.346], [0.58, 5.734, 7.395], [1.295, 9.807, 5.63], [1.266, 4.502, 5.237], [0.193, 8.676, 6.07], [5.547, 7.555, 10.808], [7.73, 6.014, 12.152], [8.772, 1.516, 9.369], [0.112, 5.556, 11.678], [7.472, 3.272, 11.225], [8.72, 2.335, 10.775], [5.069, 1.701, 12.436], [9.051, 5.634, 20.685], [0.512, 5.224, 14.823], [7.302, 8.387, 22.459], [5.554, 7.098, 22.079], [3.954, -1.038, 18.858], [2.056, 3.114, 20.495], [5.329, 9.242, 16.592], [3.806, 0.704, 22.518], [9.163, 4.278, 17.04], [8.466, 6.65, 13.452], [5.604, 6.355, 16.858], [9.058, 1.855, 22.083], [0.303, -0.73, 20.985], [5.56, 3.106, 20.498], [0.307, 0.704, 22.512], [7.295, 1.792, 18.591], [0.289, -1.002, 18.857], [9.111, 1.48, 16.812], [9.052, 7.099, 22.078], [9.096, 8.211, 18.417], [3.799, 8.388, 22.453], [7.303, 5.946, 22.506], [3.853, 1.697, 18.718], [2.086, 9.441, 17.084], [3.855, 4.27, 18.83], [0.117, 6.919, 18.524], [7.303, 4.515, 20.979], [7.517, 0.33, 17.183], [7.226, -0.976, 18.769], [2.015, 4.2, 16.912], [5.556, 7.978, 18.32], [0.314, 1.716, 18.624], [1.989, 8.037, 18.424], [3.801, 5.948, 22.505], [3.804, 3.143, 22.451], [2.075, 2.864, 18.409], [0.361, 0.246, 17.042], [0.299, 8.389, 22.45], [3.802, 4.517, 20.979], [7.445, 5.454, 16.989], [7.077, 4.325, 18.643], [7.308, 0.702, 22.52], [3.804, -0.73, 20.991], [0.305, 3.145, 22.446], [3.662, 5.564, 16.966], [5.557, 8.357, 20.5], [2.054, 5.636, 20.681], [5.558, 1.852, 22.086], [2.056, 0.384, 20.697], [9.105, 9.471, 16.891], [5.553, 5.63, 20.689], [1.927, 6.718, 16.9], [2.051, 8.36, 20.495], [9.056, 3.109, 20.496], [2.056, 1.856, 22.081], [5.557, 0.381, 20.704], [3.664, 0.251, 17.284], [5.459, 1.579, 14.044], [9.054, 0.385, 20.699], [7.305, -0.733, 20.992], [0.37, 4.235, 18.875], [3.804, 6.982, 18.517], [9.156, 6.657, 16.146], [2.052, 7.1, 22.074], [7.472, 7.012, 18.358], [5.473, 2.842, 18.382], [0.303, 4.519, 20.973], [7.308, 3.143, 22.454], [9.048, 8.36, 20.499], [9.13, 2.815, 18.394], [0.385, 5.389, 17.14], [0.304, 5.949, 22.501], [7.173, -0.097, 15.113], [0.749, 7.539, 13.992], [9.843, 6.598, 14.504], [5.606, 3.232, 15.079], [5.589, 1.236, 16.701], [2.084, 1.464, 16.943], [5.533, -0.266, 15.091], [5.057, 4.163, 13.94], [4.231, 8.185, 11.505], [4.577, 0.236, 11.94], [3.41, 6.046, 14.982], [1.97, 6.189, 14.089], [4.702, 3.683, 16.557]]}, "run_times": ["melt and quench of 2 cells with the learned potential PET-MAD, 64 runs (157 atoms): 1,964 to 4,456 s each on 4 vCPUs (AMD EPYC, Intel Xeon).", "r²SCAN relaxation, 128 runs (157 atoms): 90 to 927 s each on 16 vCPUs (AMD EPYC, Intel Xeon).", "HSE06 single point, 4 runs (157 atoms): 409 to 701 s each on 16 vCPUs (AMD EPYC)."]}